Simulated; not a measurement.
{"formula": "BaCaCuSi3", "space_group": "Fmmm", "property": "electric field gradients and quadrupole couplings", "method": {"name": "r²SCAN", "program": "dft", "known_error": "In our tests on 74 crystals, 83 quadrupole couplings of various elements lay typically 10% from the measured ones, and within 25% four times in five, though small ones can be far off."}, "notes": ["The gradients are for atoms at rest. Vzz is the tensor's principal value of largest size. A coupling is the size of eQVzz/h, for the isotope's tabulated quadrupole moment Q (Stone, IAEA, INDC(NDS)-0833, 2021). A site's number counts its element's sites in the structure's order."], "caution": "Some of these results are doubtful; see the notes after them.", "structure": {"cell": {"a": 8.159, "b": 9.39, "c": 14.376}, "sites": [["Ba", "8f", 0.25, 0.25, 0.25], ["Ca", "8h", 0, 0.2416, 0], ["Cu", "8i", 0, 0, 0.3354], ["Si", "8i", 0, 0, 0.1616], ["Si", "16n", 0.2441, 0, 0.419]], "relaxed_in": "r²SCAN", "starting_structure": "a calculated one from the Open Quantum Materials Database"}, "values": {"sites": {"Ba": {"Vzz_1e21_V_per_m2": 6.45, "asymmetry": 0.63, "isotope": "137Ba", "quadrupole_coupling_size_MHz": 36.8, "highest_NQR_line_MHz": 19.6}, "Ca": {"Vzz_1e21_V_per_m2": 0.48, "asymmetry": 0.11, "isotope": "43Ca", "quadrupole_coupling_size_MHz": 0.477, "highest_NQR_line_MHz": 0.102}, "Cu": {"Vzz_1e21_V_per_m2": 6.39, "asymmetry": 0.16, "Vzz_axis": "along b", "isotope": "63Cu", "quadrupole_coupling_size_MHz": 34.0, "highest_NQR_line_MHz": 17.1}, "Si1": {"Vzz_1e21_V_per_m2": 1.61, "asymmetry": 0.73}, "Si2": {"Vzz_1e21_V_per_m2": -2.23, "asymmetry": 0.16}}}, "ground_state": {"method": "r²SCAN", "program": "dft", "energy_above_hull_meV_per_atom": 49, "magnetic_order": "none"}, "notes_on_the_results": {"notes": ["By Löwdin's projections, Cu's d orbitals hold 9.72 electrons, and dxy + dx²−y² − (dxz + dyz)/2 − dz² is −0.05, with z along the axis of Vzz. These counts move charge from anions to cations, so they compare only between sites with like neighbours, and to about 0.03 electron. A positive imbalance makes Vzz more positive, but uneven p orbitals, which aren't counted, often outweigh it.", "At Ba, Ca, Si1 and Si2, a coarser mesh of k-points may change the gradient by up to a quarter, or by 0.04 × 10²¹ V/m² where it is small."]}, "run_times": {"this_property": ["r²SCAN single point with electric field gradients, 2 runs (12 atoms): 14 s (360 k-points) and 21 s (720 k-points) on 16 vCPUs (Intel Xeon).", "r²SCAN single point (12 atoms, 360 k-points): 6 s on 16 vCPUs (AMD EPYC).", "Together these used 11 vCPU-minutes."]}}